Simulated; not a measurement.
{"formula": "Li6Gd(BO3)3", "space_group": "P2_1/c", "property": "band gap", "method": {"name": "HSE06, without phonons or spin–orbit coupling", "program": "dft", "known_error": "In our tests on 19 crystals other than halides to which it gave over 6 eV, HSE06 missed the measured gap, mostly an edge of absorption, by 0.65 eV on average, and was usually too narrow."}, "notes": ["HSE06 with spin–orbit coupling isn't set up here for magnets.", "The remaining notes are on the crystal's structure and ground state.", "r²SCAN can choose the wrong magnetic order, or give one to a crystal that really has none."], "caution": "The crystal's structure or ground state is in some doubt; see the notes after the results.", "values": {"band_gap_eV": 6.45, "gap_type": "direct", "valence_top_at": "Γ", "conduction_bottom_at": "Γ", "least_direct_gap_eV": 6.45, "band_gap_with_spin_orbit_eV": null}, "structure": {"cell": {"a": 7.207, "b": 16.4, "c": 6.672, "beta": 105.39}, "sites": [["Li", "4e", 0.0588, 0.2042, 0.0479], ["Li", "4e", 0.0463, 0.5298, 0.1704], ["Li", "4e", 0.1933, 0.0346, 0.0556], ["Li", "4e", 0.2141, 0.7056, 0.8664], ["Li", "4e", 0.362, 0.5518, 0.9193], ["Li", "4e", 0.4288, 0.5031, 0.3243], ["Gd", "4e", 0.4194, 0.1898, 0.8477], ["B", "4e", 0.058, 0.1142, 0.6882], ["B", "4e", 0.2121, 0.6199, 0.4981], ["B", "4e", 0.4158, 0.1344, 0.3382], ["O", "4e", 0.0351, 0.5874, 0.4126], ["O", "4e", 0.0738, 0.1971, 0.726], ["O", "4e", 0.1072, 0.5772, 0.9245], ["O", "4e", 0.221, 0.0676, 0.7707], ["O", "4e", 0.2368, 0.7015, 0.5544], ["O", "4e", 0.3472, 0.1839, 0.1667], ["O", "4e", 0.3777, 0.5729, 0.538], ["O", "4e", 0.4135, 0.0521, 0.3236], ["O", "4e", 0.5035, 0.6728, 0.9733]], "relaxed_in": "r²SCAN", "starting_structure": "a measured one from the Crystallography Open Database"}, "ground_state": {"method": "r²SCAN", "program": "dft", "energy_above_hull_meV_per_atom": 6, "band_gap_eV": 4.8, "magnetic_order": "antiferromagnetic", "kind_of_order_is_decided_in_this_method": false}, "notes_on_the_results": {"notes": ["The remaining notes are on the crystal's structure and ground state.", "The magnetic order is undecided, since the lowest states are too close to rank with confidence.", "The gap depends on the order: in r²SCAN and on the same k-points, another state, with a net moment of 3.5 μB per formula unit, has a gap that is 0.06 eV narrower."]}, "run_times": {"this_property": ["HSE06 single point with band energies (76 atoms, 10 k-points, bands at 6 k-points, spin-polarised): 98 s on 32 vCPUs (AMD EPYC)."]}}